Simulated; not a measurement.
{"title": "Ligand exchange on a hydrogen-ended face, on Ge(100)-(2×1), with one H on each dimer atom: BCl₃ binds at Ge–H and loses Cl as HCl", "sort": "ligand exchange on a hydrogen-ended face", "process": "Steps of this sort occur in a precursor's half-cycle of atomic layer deposition. These molecules and this surface are one of many combinations that were calculated for comparison, and need not be a working process.", "equation": "Ge–H* + BCl₃ → Ge–BCl₂* + HCl", "notation": "A star marks what is bound to the surface.", "surface": "Ge(100)-(2×1), with one H on each dimer atom", "molecules": ["BCl₃, boron trichloride", "HCl, hydrogen chloride"], "series": [{"series": "on several surfaces: BCl₃ binds at X–H and loses Cl as HCl", "what_changes": "the surface", "here": "Ge(100)-(2×1), with one H on each dimer atom"}, {"series": "on Ge(100)-(2×1), with one H on each dimer atom: MCl₃ binds at Ge–H and loses Cl as HCl", "what_changes": "the central atom M", "here": "B"}], "method": {"slab": "The slab was cut from the bulk crystal, with 7 atomic layers and an H-capped back. The lowest 2 layers and their H are held. The cell has r²SCAN+rVV10's own lattice constants. For this record DFT relaxed all but the 32 held atoms of the slab's 80 (Ge₅₆H₂₄), in a periodic cell of 11.31 by 11.31 Å at 90° (1.28 nm²) that is 25 Å high.", "dft": "Plane-wave PAW DFT in our DFT code, with a cutoff of 510 eV (around which the plane waves fade out), a 2×2 mesh of k-points shifted from Γ by 0.5 and 0.5 of a step, Gaussian smearing of 0.01 eV and a dipole correction. Each gas is one molecule in a box, at the same cutoff. Structures were converged on r²SCAN+rVV10's own forces, to 0.03 eV/Å unless a doubt says otherwise, by our optimiser, in which a learned potential only chooses the next point. Each energy is then a single point with a search for lower electronic states, magnetic ones included. The values in HSE06-D3(BJ), rev-vdW-DF2, RPBE and ωB97M-V are such single points on r²SCAN+rVV10's structures, and not those methods' own minima or saddles. RPBE has no dispersion term, so can put a state that dispersion binds, as it does a large adsorbed molecule, far too high.", "search": "Paths were searched with the potential PET-MAD (PET-MAD-S 1.6, learned from r²SCAN without spin), with D3(BJ) added. From 2 choices of reacting atoms it relaxed 192 poses with the bonds half made, tried to climb from 5 of them to saddles, and drove the bonds from 20 other starts, and found 13 paths, repeats included. A second learned potential made 121 further searches for saddles and relaxed 200 poses of the adsorbed gas. 6 of the lowest paths were then tried in DFT. The record gives one that runs downhill from the gas if there is one, and otherwise the lowest, preferring those without side reactions. Each saddle has a negative curvature in DFT, and was followed down on both sides. A lower path, or another reaction altogether, may exist. Any barrier between the gas and the path's start wasn't searched for in DFT.", "clusters": "A value “on a cluster” is the slab's in ωB97M-V, plus the named method's less ωB97M-V's on H10BCl3Ge4, which is cut from each structure around the reacting atoms, with H on its 8 cut bonds. A gas is its own cluster. Those runs are our DFT code's, all-electron and scalar-relativistic, with the functionals in x2c-TZVPPall with added diffuse functions, and with no counterpoise correction. CCSD(T) is on restricted Hartree–Fock orbitals, with a frozen core and frozen natural orbitals, in x2c-TZVPPall, and MP2 adds the step to x2c-QZVPPall with diffuse functions, without extrapolating. Whatever the cluster leaves out, such as most of a molecule's binding by dispersion, stays the hybrid's. As a test of the cut, the change from r²SCAN+rVV10 to ωB97M-V in the barrier differs by 0.00 eV between cluster and slab, or 0% of that value.", "zero_point_terms": "They are harmonic, from the vibrations of 10 atoms at and around the reacting bonds, with all the others held. Each is for r²SCAN+rVV10's own states, and needn't suit a method whose value is between others.", "warnings": "The optimiser's points go through the program's interface for dynamics, which can warn of a trajectory's energy whenever the search jumps to an unrelated structure. A real change of electronic state at a given structure shows against its single point, and is then listed as a doubt."}, "known_errors": ["This sort of step hasn't been checked against measurements. Where 17 of our saddles' energies from the gas were set against experiments, mostly for small molecules on silicon and metals, r²SCAN+rVV10 was off by 0.38 eV on average (70% of their mean size), and too low in 16. On the same structures the error was 0.30 eV (55%) in rev-vdW-DF2, 0.28 eV (51%) in RPBE.", "In 97 random steps of this kind, searched with one potential, a second search with twice the tries found a path more than 0.1 eV lower, or one with no barrier, in 16, where barriers averaged 0.9 eV. Three slower ones hadn't ended, and neither search can find a mechanism that wasn't among its routes.", "On our structures, mostly of non-metals, VASP's single points repeated 133 of r²SCAN+rVV10's barriers to 0.008 eV on average (1% of their mean size), and 159 reaction energies to 0.012 eV (1%). A finer k-mesh moved such values by under 0.01 eV on average (under 1%), and by 0.17 eV at most.", "Energies are electronic ones, extrapolated to no smearing, with no zero-point, thermal or entropy terms and no spin–orbit coupling. They hold for this slab and coverage, and the slab's size wasn't varied for this case."], "reacting_bonds": {"site_and_mechanism": "at a GeH bonded to three Ge, with that group's own hydrogen", "bonds_to_form": ["H74–Cl83", "B81–Ge50"], "bonds_to_break": ["Ge50–H74"], "bonds_free_to_break_or_stay": ["B81–Cl83"]}, "outcome": "One saddle was found on the path.", "values": [{"quantity": "barrier", "definition": "The energy of the saddle less that of the adsorbed complex. The path itself starts 0.05 eV above the latter, and no barrier between those two was calculated.", "eV": {"r²SCAN+rVV10": 1.35, "CCSD(T) on a cluster": 1.49, "HSE06-D3(BJ)": 1.39, "rev-vdW-DF2": 1.3, "RPBE": 1.28, "ωB97M-V": 1.54}, "agreement": "The slab's 4 methods with dispersion span 0.24 eV, or 18% of r²SCAN+rVV10's value.", "zero_point_term_to_add_eV": {"r²SCAN+rVV10": -0.07}}, {"quantity": "saddle's energy from the gas", "definition": "The energy of the saddle less that of the reactants apart. It's negative where the saddle lies below the gas's level.", "eV": {"r²SCAN+rVV10": 1.05, "CCSD(T) on a cluster": 1.26, "HSE06-D3(BJ)": 0.97, "rev-vdW-DF2": 1.01, "RPBE": 1.77, "ωB97M-V": 1.3}, "agreement": "The slab's 4 methods with dispersion agree on the sign, and span 0.33 eV, or 31% of r²SCAN+rVV10's value. RPBE, without dispersion, has the same sign as r²SCAN+rVV10.", "zero_point_term_to_add_eV": {"r²SCAN+rVV10": -0.06}}, {"quantity": "reverse barrier", "definition": "The energy of the saddle less that of the path's end.", "eV": {"r²SCAN+rVV10": 0.75, "CCSD(T) on a cluster": 1.05, "HSE06-D3(BJ)": 0.83, "rev-vdW-DF2": 0.71, "RPBE": 0.88, "ωB97M-V": 1.04}, "agreement": "The slab's 4 methods with dispersion span 0.33 eV, or 44% of r²SCAN+rVV10's value.", "zero_point_term_to_add_eV": {"r²SCAN+rVV10": -0.05}}, {"quantity": "largest rise", "definition": "Each method's own largest rise from one state to a later one, between the reactants and the products, among the states that it calculated. In r²SCAN+rVV10 it's from the adsorbed complex to the saddle.", "eV": {"r²SCAN+rVV10": 1.35, "CCSD(T) on a cluster": 1.49, "HSE06-D3(BJ)": 1.39, "rev-vdW-DF2": 1.3, "RPBE": 1.77, "ωB97M-V": 1.54}, "agreement": "The slab's 4 methods with dispersion span 0.24 eV, or 18% of r²SCAN+rVV10's value.", "zero_point_term_to_add_eV": {"r²SCAN+rVV10": -0.07}}, {"quantity": "adsorption energy", "definition": "The energy of the adsorbed complex less that of the reactants apart. It's negative where the gas binds, before it reacts. Only places near the reacting sites were searched.", "eV": {"r²SCAN+rVV10": -0.29, "CCSD(T) on a cluster": -0.23, "HSE06-D3(BJ)": -0.42, "rev-vdW-DF2": -0.29, "RPBE": 0.49, "ωB97M-V": -0.24}, "agreement": "The slab's 4 methods with dispersion agree on the sign, and span 0.18 eV, or 62% of r²SCAN+rVV10's value. RPBE, without dispersion, has the opposite sign to r²SCAN+rVV10.", "zero_point_term_to_add_eV": {"r²SCAN+rVV10": 0.01}}, {"quantity": "reaction energy", "definition": "The energy of the products apart less that of the reactants apart. It's negative where the step releases energy. The surface after was relaxed from this path's end, and may not be in its lowest form.", "eV": {"r²SCAN+rVV10": 0.51, "CCSD(T) on a cluster": 0.4, "HSE06-D3(BJ)": 0.37, "rev-vdW-DF2": 0.47, "RPBE": 0.74, "ωB97M-V": 0.48}, "agreement": "The slab's 4 methods with dispersion agree on the sign, and span 0.14 eV, or 27% of r²SCAN+rVV10's value. RPBE, without dispersion, has the same sign as r²SCAN+rVV10.", "zero_point_term_to_add_eV": {"r²SCAN+rVV10": -0.04}}, {"quantity": "reaction energy before anything leaves", "definition": "The energy of the path's end less that of the reactants apart.", "eV": {"r²SCAN+rVV10": 0.3, "CCSD(T) on a cluster": 0.21, "HSE06-D3(BJ)": 0.14, "rev-vdW-DF2": 0.3, "RPBE": 0.9, "ωB97M-V": 0.26}, "agreement": "The slab's 4 methods with dispersion agree on the sign, and span 0.16 eV, or 53% of r²SCAN+rVV10's value. RPBE, without dispersion, has the same sign as r²SCAN+rVV10.", "zero_point_term_to_add_eV": {"r²SCAN+rVV10": -0.01}}, {"quantity": "desorption energy of what leaves", "definition": "The energy of the products apart less that of the path's end. It includes the surface's relaxation afterwards, and no barrier to it was searched for.", "eV": {"r²SCAN+rVV10": 0.21, "CCSD(T) on a cluster": 0.19, "HSE06-D3(BJ)": 0.22, "rev-vdW-DF2": 0.17, "RPBE": -0.15, "ωB97M-V": 0.21}, "agreement": "The slab's 4 methods with dispersion agree on the sign, and span 0.05 eV, or 24% of r²SCAN+rVV10's value. RPBE, without dispersion, has the opposite sign to r²SCAN+rVV10.", "zero_point_term_to_add_eV": {"r²SCAN+rVV10": -0.03}}], "rate_constants": {"about": "log₁₀ of rates in s⁻¹ over one saddle at one site, by harmonic transition-state theory. Each takes its method's energies, and r²SCAN+rVV10's quantum vibrations of the atoms that the zero-point terms cover, with those under 50 cm⁻¹ raised to that. The spread is that of the methods with dispersion. It isn't the whole error, since tunnelling, other paths, anharmonic motion and the other atoms' entropy are left out. None is given where a barrier is too low for the theory, or from a molecule that the method binds by under 3kT. They haven't been checked against measurements, and aren't rates of growth or etching.", "tables": [{"of": "From the gas over the saddle. It's for a free site and an ideal gas at 1 Torr, and holds while adsorbed molecules mostly desorb again. None is given where they would mostly fill the site.", "rates": [{"celsius": 100, "log10_per_second": {"r²SCAN+rVV10": -12.4, "CCSD(T) on a cluster": -15.2, "HSE06-D3(BJ)": -11.3, "rev-vdW-DF2": -11.8, "RPBE": -22.1, "ωB97M-V": -15.7}, "spread_in_decades": 4.4}, {"celsius": 200, "log10_per_second": {"r²SCAN+rVV10": -9.3, "CCSD(T) on a cluster": -11.6, "HSE06-D3(BJ)": -8.5, "rev-vdW-DF2": -8.9, "RPBE": -17.0, "ωB97M-V": -12.0}, "spread_in_decades": 3.5}, {"celsius": 300, "log10_per_second": {"r²SCAN+rVV10": -7.3, "CCSD(T) on a cluster": -9.1, "HSE06-D3(BJ)": -6.6, "rev-vdW-DF2": -6.9, "RPBE": -13.6, "ωB97M-V": -9.5}, "spread_in_decades": 2.9}, {"celsius": 400, "log10_per_second": {"r²SCAN+rVV10": -5.8, "CCSD(T) on a cluster": -7.4, "HSE06-D3(BJ)": -5.2, "rev-vdW-DF2": -5.5, "RPBE": -11.2, "ωB97M-V": -7.7}, "spread_in_decades": 2.5}]}, {"of": "From the adsorbed complex over the saddle. The molecule can desorb instead, so this doesn't rank gases by how readily they react.", "rates": [{"celsius": 100, "log10_per_second": {"r²SCAN+rVV10": -4.4, "CCSD(T) on a cluster": -6.4, "HSE06-D3(BJ)": -5.0, "rev-vdW-DF2": -3.7, "RPBE": null, "ωB97M-V": -7.0}, "spread_in_decades": 3.3}, {"celsius": 200, "log10_per_second": {"r²SCAN+rVV10": -0.7, "CCSD(T) on a cluster": -2.2, "HSE06-D3(BJ)": -1.1, "rev-vdW-DF2": -0.1, "RPBE": null, "ωB97M-V": -2.7}, "spread_in_decades": 2.6}, {"celsius": 300, "log10_per_second": {"r²SCAN+rVV10": 1.8, "CCSD(T) on a cluster": 0.5, "HSE06-D3(BJ)": 1.4, "rev-vdW-DF2": 2.2, "RPBE": null, "ωB97M-V": 0.1}, "spread_in_decades": 2.1}, {"celsius": 400, "log10_per_second": {"r²SCAN+rVV10": 3.5, "CCSD(T) on a cluster": 2.4, "HSE06-D3(BJ)": 3.2, "rev-vdW-DF2": 3.9, "RPBE": null, "ωB97M-V": 2.1}, "spread_in_decades": 1.8}]}, {"of": "Backwards from the path's end over the saddle. The molecule can desorb instead, so this doesn't rank gases by how readily they react.", "rates": [{"celsius": 100, "log10_per_second": {"r²SCAN+rVV10": 2.2, "CCSD(T) on a cluster": -1.9, "HSE06-D3(BJ)": 1.1, "rev-vdW-DF2": 2.7, "RPBE": null, "ωB97M-V": -1.6}, "spread_in_decades": 4.6}, {"celsius": 200, "log10_per_second": {"r²SCAN+rVV10": 4.2, "CCSD(T) on a cluster": 0.9, "HSE06-D3(BJ)": 3.3, "rev-vdW-DF2": 4.6, "RPBE": null, "ωB97M-V": 1.1}, "spread_in_decades": 3.7}, {"celsius": 300, "log10_per_second": {"r²SCAN+rVV10": 5.5, "CCSD(T) on a cluster": 2.8, "HSE06-D3(BJ)": 4.8, "rev-vdW-DF2": null, "RPBE": null, "ωB97M-V": 3.0}}, {"celsius": 400, "log10_per_second": {"r²SCAN+rVV10": 6.4, "CCSD(T) on a cluster": null, "HSE06-D3(BJ)": 5.8, "rev-vdW-DF2": null, "RPBE": null, "ωB97M-V": 4.2}}]}]}, "notes": ["A separate search over sites and conformers found no product of this equation alone that lies more than 0.05 eV below this path's."], "states": {"about": "All of these are r²SCAN+rVV10's, unless a key names another method. An atom's number is its place in the cell, and a bonded neighbour is any atom within about 1.3 times the sum of the covalent radii, which at a saddle can be a mere contact. Energies count from the surface before the step, with any arriving gas far away. An imaginary wavenumber is from DFT's curvature along a direction that the optimiser's model gave, so its size is a lower limit. Stiff vibrations are the harmonic ones above 1300 cm⁻¹, of the atoms around the reacting bonds alone. Bader's charges are left out where their basins were doubtful, and on a slab with covalent bonds between like atoms, where their signs can mislead. Löwdin's are on another scale, and are too positive by the electrons that their orbitals miss, as their mean shows. A slab's gap and edges are those of the whole thin slab at its k-points, surface states and underside included, so they aren't the material's own. Those points omit Γ, so they can overstate even the slab's gap, and serve only to compare states. Where a molecule has no bound empty level, its LUMO is a state of its box. The dipole is the whole cell's, and is positive where its positive end is on top.", "in_order": [{"state": "the surface before the step", "is": "a minimum", "lengths_Å": {"Ge50–H74": 1.54}, "stiff_vibrations_per_cm": [2048, 2056], "bonded_neighbours_Å": {"Ge50": "H74 1.54, Ge42 2.45, Ge47 2.45, Ge53 2.50", "H74": "Ge50 1.54"}, "loewdin_charges_e": {"Ge50": 0.1, "H74": -0.02, "mean of all atoms": 0.03}, "gap_eV": {"r²SCAN+rVV10": 1.39, "HSE06-D3(BJ)": 1.79}, "band_edges_from_the_vacuum_eV": {"r²SCAN+rVV10": {"highest_filled": -4.93, "lowest_empty": -3.54}, "HSE06-D3(BJ)": {"highest_filled": -5.11, "lowest_empty": -3.32}}, "dipole_e_Å": -0.01}, {"state": "the arriving gas", "is": "a molecule of BCl₃", "lengths_Å": {"B81–Cl83": 1.74}, "bonded_neighbours_Å": {"B81": "Cl82 1.74, Cl83 1.74, Cl84 1.74", "Cl83": "B81 1.74"}, "loewdin_charges_e": {"B81": 0.2, "Cl83": 0.01, "mean of all atoms": 0.06}, "homo_lumo_gap_eV": {"r²SCAN+rVV10": 5.6, "HSE06-D3(BJ)": 6.52}}, {"state": "the adsorbed complex", "is": "a minimum off the path, the lowest that was found with the gas whole, which may lie at another site", "energy_eV": -0.29, "lengths_Å": {"B81–Cl83": 1.81, "B81–H74": 1.43, "B81–Ge50": 2.98}, "stiff_vibrations_per_cm": [1735, 2068], "bonded_neighbours_Å": {"Ge50": "H74 1.64, Ge42 2.43, Ge47 2.43, Ge53 2.50", "H74": "B81 1.43, Ge50 1.64", "B81": "H74 1.43, Cl84 1.79, Cl82 1.81, Cl83 1.81", "Cl83": "B81 1.81"}, "loewdin_charges_e": {"Ge50": 0.24, "H74": -0.01, "B81": 0.1, "Cl83": -0.09, "mean of all atoms": 0.03}, "gap_eV": {"r²SCAN+rVV10": 1.39, "HSE06-D3(BJ)": 1.79}, "dipole_e_Å": -0.44, "other_bonds_since_the_reactants": "H74–B81 formed"}, {"state": "the path's start", "is": "a minimum", "energy_eV": -0.25, "lengths_Å": {"H74–Cl83": 2.44, "B81–Ge50": 2.97, "Ge50–H74": 1.63, "B81–Cl83": 1.79}, "other_bonds_since_the_reactants": "H74–B81 formed"}, {"state": "the saddle", "is": "a saddle", "energy_eV": 1.05, "lengths_Å": {"H74–Cl83": 1.56, "B81–Ge50": 2.22, "Ge50–H74": 1.97, "B81–Cl83": 2.34}, "angles_deg": {"Ge50–H74–Cl83": 177, "B81–Cl83–H74": 37, "H74–Ge50–B81": 40, "Cl83–B81–Ge50": 101}, "imaginary_wavenumber_per_cm": 638, "stiff_vibrations_per_cm": [1409, 2074], "bonded_neighbours_Å": {"Ge50": "H74 1.97, B81 2.22, Ge42 2.46, Ge47 2.46, Ge53 2.49", "H74": "B81 1.44, Cl83 1.56, Ge50 1.97", "B81": "H74 1.44, Cl84 1.76, Cl82 1.77, Cl83 2.34, Ge50 2.22", "Cl83": "H74 1.56, B81 2.34"}, "loewdin_charges_e": {"Ge50": 0.14, "H74": 0.21, "B81": 0.0, "Cl83": -0.21, "mean of all atoms": 0.03}, "gap_eV": {"r²SCAN+rVV10": 1.39, "HSE06-D3(BJ)": 1.79}, "dipole_e_Å": -0.35}, {"state": "the path's end", "is": "a minimum", "energy_eV": 0.3, "lengths_Å": {"H74–Cl83": 1.29, "B81–Ge50": 2.05, "Ge50–H74": 3.56, "B81–Cl83": 3.37}, "stiff_vibrations_per_cm": [1956, 2763], "bonded_neighbours_Å": {"Ge50": "B81 2.05, Ge42 2.44, Ge47 2.46, Ge53 2.50", "H74": "Cl83 1.29", "B81": "Cl84 1.75, Cl82 1.75, Ge50 2.05", "Cl83": "H74 1.29"}, "loewdin_charges_e": {"Ge50": 0.1, "H74": 0.25, "B81": 0.01, "Cl83": -0.17, "mean of all atoms": 0.03}, "gap_eV": {"r²SCAN+rVV10": 1.39, "HSE06-D3(BJ)": 1.79}, "dipole_e_Å": -0.17}, {"state": "the surface after the step", "is": "a minimum", "lengths_Å": {"B81–Ge50": 2.04}, "stiff_vibrations_per_cm": [2052], "bonded_neighbours_Å": {"Ge50": "B81 2.04, Ge42 2.44, Ge47 2.46, Ge53 2.50", "B81": "Cl84 1.75, Cl82 1.75, Ge50 2.04"}, "loewdin_charges_e": {"Ge50": 0.09, "B81": 0.02, "mean of all atoms": 0.03}, "gap_eV": {"r²SCAN+rVV10": 1.38, "HSE06-D3(BJ)": 1.78}, "band_edges_from_the_vacuum_eV": {"r²SCAN+rVV10": {"highest_filled": -5.04, "lowest_empty": -3.66}, "HSE06-D3(BJ)": {"highest_filled": -5.22, "lowest_empty": -3.45}}, "dipole_e_Å": -0.08}, {"state": "the leaving gas", "is": "a molecule of HCl", "lengths_Å": {"H74–Cl83": 1.28}, "stiff_vibrations_per_cm": [2971], "bonded_neighbours_Å": {"H74": "Cl83 1.28", "Cl83": "H74 1.28"}, "loewdin_charges_e": {"H74": 0.28, "Cl83": -0.19, "mean of all atoms": 0.05}, "homo_lumo_gap_eV": {"r²SCAN+rVV10": 7.77, "HSE06-D3(BJ)": 8.29}}]}, "structures": {"about": "Positions in Å of the reacting groups and the atoms that hold them, with the vacuum along +z. The slab is periodic in its plane, so two bonded atoms may be printed a cell apart. The minima and saddles are r²SCAN+rVV10's.", "the path's start": "Ge42 7.11 6.96 13.98; Ge47 10.01 9.86 14.00; Ge50 9.05 7.91 15.09; Ge53 10.81 6.15 15.26; H74 8.62 8.31 16.61; B81 8.75 9.12 17.79; Cl82 8.41 10.79 17.20; Cl83 7.46 8.36 18.77; Cl84 10.45 8.80 18.29", "the saddle": "Ge42 7.14 6.99 14.02; Ge47 10.01 9.85 13.98; Ge50 9.07 7.93 15.20; Ge53 10.81 6.15 15.25; H74 8.15 7.73 16.93; B81 8.95 8.89 17.21; Cl82 8.16 10.47 17.15; Cl83 7.42 7.50 18.29; Cl84 10.46 8.68 18.09", "the path's end": "Ge42 7.15 6.98 14.00; Ge47 9.99 9.82 14.00; Ge50 9.00 7.95 15.27; Ge53 10.79 6.21 15.23; H74 9.79 5.62 17.85; B81 8.49 8.60 17.15; Cl82 6.81 8.82 17.57; Cl83 8.66 5.52 18.48; Cl84 9.73 9.08 18.28"}, "run_times": ["search for the step's paths with the learned potential PET-MAD and D3(BJ) (84 atoms): 1,192 s on 16 vCPUs (AMD EPYC).", "first guesses at the step's saddles with the learned potential PET-MAD and D3(BJ) (84 atoms): 182 s on 16 vCPUs (AMD EPYC).", "searches for saddles and their ends with a learned potential, and not DFT, 3 runs (84 atoms): 3 to 112 s each on one shared H100.", "turning groups about their bonds, with no energies: 2 s on 4 vCPUs (Intel Xeon).", "relaxations with a learned potential, and not DFT, 2 runs (82 to 84 atoms): 10 to 25 s each on one shared H100.", "checks of the proposed structures with the learned potential PET-MAD and D3(BJ), 2 runs (84 atoms): 26 to 73 s each on 8 vCPUs (AMD EPYC, Intel Xeon).", "r²SCAN+rVV10 relaxation in our DFT code, with the learned potential PET-MAD choosing the steps, 10 runs (80 to 84 atoms): 48 to 368 s each on 16 vCPUs (AMD EPYC, Intel Xeon).", "r²SCAN+rVV10 single point in our DFT code, with a search for lower electronic states, 13 runs (80 to 84 atoms): 91 to 670 s each on 16 vCPUs (AMD EPYC, Intel Xeon).", "r²SCAN+rVV10 relaxation of a molecule in our DFT code, with the learned potential PET-MAD choosing the steps, 2 runs (2 to 4 atoms): 14 to 20 s each on 8 vCPUs (AMD EPYC).", "r²SCAN+rVV10 single point of a molecule in our DFT code, with a search for lower electronic states, 2 runs (2 to 4 atoms): 14 to 18 s each on 8 vCPUs (AMD EPYC).", "r²SCAN+rVV10 search for saddles and their ends in our DFT code, with the learned potential PET-MAD choosing the steps (84 atoms): 1,298 s on 16 vCPUs (Intel Xeon).", "search for the lowest product with the learned potential PET-MAD and D3(BJ) (84 atoms): 139 s on 16 vCPUs (Intel Xeon).", "rev-vdW-DF2 single point of a molecule in our DFT code, with a search for lower electronic states, 2 runs (2 to 4 atoms): 17 to 19 s each on 8 vCPUs (AMD EPYC).", "RPBE single point of a molecule in our DFT code, with a search for lower electronic states, 2 runs (2 to 4 atoms): 11 s each on 8 vCPUs (AMD EPYC).", "HSE06-D3(BJ) single point of a molecule in our DFT code, with a search for lower electronic states, 2 runs (2 to 4 atoms): 15 to 17 s each on 8 vCPUs (AMD EPYC).", "ωB97M-V single point of a molecule in our DFT code, with a search for lower electronic states, 2 runs (2 to 4 atoms): 40 to 44 s each on 8 vCPUs (AMD EPYC).", "rev-vdW-DF2 single point in our DFT code, with a search for lower electronic states (80 atoms): 76 s on 16 vCPUs (AMD EPYC).", "RPBE single point in our DFT code, with a search for lower electronic states (80 atoms): 72 s on 16 vCPUs (AMD EPYC).", "HSE06-D3(BJ) single point in our DFT code, with a search for lower electronic states (80 atoms): 18 s on one H200.", "ωB97M-V single point in our DFT code, with a search for lower electronic states (80 atoms): 47 s on one H200.", "rev-vdW-DF2 single points on 4 structures in our DFT code, with a search for lower electronic states (84 atoms): 266 s on 16 vCPUs (AMD EPYC).", "RPBE single points on 4 structures in our DFT code, with a search for lower electronic states (84 atoms): 272 s on 16 vCPUs (AMD EPYC).", "HSE06-D3(BJ) single points on 4 structures in our DFT code, with a search for lower electronic states (84 atoms): 87 s on one H100.", "ωB97M-V single points on 4 structures in our DFT code, with a search for lower electronic states (84 atoms): 205 s on one H100.", "r²SCAN+rVV10 force constants by finite differences in our DFT code, 5 runs (80 to 84 atoms): 334 to 1,586 s each on 16 vCPUs (AMD EPYC, Intel Xeon).", "r²SCAN+rVV10 force constants by finite differences in our DFT code, 2 runs (2 to 4 atoms): 32 to 71 s each on 8 vCPUs (AMD EPYC).", "single points of a molecule or a capped cluster in HSE06-D3(BJ), ωB97M-V, r²SCAN+rVV10, in a triple-zeta basis, in our DFT code, 7 runs (2 to 18 atoms): 5 to 39 s each on 8 vCPUs (AMD EPYC).", "CCSD(T) of a molecule or a capped cluster in a triple-zeta basis, with MP2 in a quadruple-zeta one, in our DFT code (14 atoms): 87 s on 16 vCPUs (Intel Xeon).", "CCSD(T) of a molecule or a capped cluster in a triple-zeta basis, with MP2 in a quadruple-zeta one, in our DFT code, 2 runs (2 to 4 atoms): 5 to 15 s each on 8 vCPUs (AMD EPYC).", "CCSD(T) of a molecule or a capped cluster in a triple-zeta basis, with MP2 in a quadruple-zeta one, in our DFT code, 4 runs (16 to 18 atoms): 64 to 158 s each on 32 vCPUs (AMD EPYC, Intel Xeon)."]}